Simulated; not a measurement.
{"formula": "RhZn7", "space_group": "Fm-3m", "property": "relaxed structure and formation energy", "method": {"name": "r²SCAN", "program": "dft", "known_error": "On alloys and other crystals with few anions or none in our tests, it missed measured formation enthalpies by 0.05 eV per atom and volumes by 1.5% on average. Its competing phases and elements may have used any of our builds. Put on one zero, their energies agreed within 0.13 meV per atom in nine of ten, but about one magnetic run in fifty ended in another state."}, "notes": ["A learned potential took the relaxation's first steps, and DFT finished it. No distortion of lower symmetry was looked for, except any that an order of spins or orbitals brings, so the crystal may be unstable against one.", "The hull is built from a list of measured and predicted phases of these elements, in the same method. Most of those were relaxed by a learned potential and then loosely by DFT, which in a few left the potential's cell as it was.", "In our tests the cohesive energies of 22 transition metals missed by 0.4 eV per atom on average, and a compound carries its elements' errors in proportion.", "The states at the Fermi level are averaged over about 0.1 eV.", "A label such as Zn1 counts that element's sites, in the structure's order.", "The formation energy is relative to fcc Rh and hcp Zn.", "Our list of phases has no other structure of this formula, so none was compared."], "structure": {"cell": {"a": 7.597}, "sites": [["Rh", "4a", 0, 0, 0], ["Zn", "4b", 0.5, 0.5, 0.5], ["Zn", "24d", 0, 0.25, 0.25]], "relaxed_in": "r²SCAN", "before_relaxation": {"source": "a calculated one from the Alexandria database", "space_group": "Fm-3m", "cell": {"a": 7.712}, "sites": [["Rh", "4a", 0, 0, 0], ["Zn", "4b", 0.5, 0.5, 0.5], ["Zn", "24d", 0, 0.25, 0.25]]}}, "values": {"formation_energy_eV_per_atom": -0.184, "energy_above_hull_meV_per_atom": 45, "cohesive_energy_eV_per_atom": 2.15, "band_gap_eV": 0.0, "states_at_fermi_level_per_eV_per_atom": 0.31, "unenhanced_sommerfeld_coefficient_mJ_per_K2_per_mol_of_atoms": 0.73, "density_g_per_cm3": 8.49, "volume_Å3_per_atom": 13.7, "magnetic_order": "none", "dimensions_of_bonding": 3, "is_polar": false, "nearest_neighbours_Å": {"Rh–Zn": 2.69, "Zn–Zn": 2.69}, "neighbours": {"Rh": "12 Zn at 2.69 Å [cuboctahedron]", "Zn1": "12 Zn at 2.69 Å [cuboctahedron]", "Zn2": "2 Rh at 2.69 Å and 10 Zn at 2.69 Å [cuboctahedron]"}, "lowest_mixture_of_other_formulas": [{"formula": "Rh2Zn11", "space_group": "I-43m", "share_of_atoms": 0.65, "formation_energy_eV_per_atom": -0.275, "structure_is_from": "the Materials Project"}, {"formula": "RhZn13", "space_group": "C2/m", "share_of_atoms": 0.35, "formation_energy_eV_per_atom": -0.144, "structure_is_from": "the Materials Project"}], "energy_above_that_mixture_meV_per_atom": 45}, "notes_on_the_results": {"notes": ["The relaxed crystal is itself among the listed phases, one from Alexandria.", "No lower state came from starting with parallel or opposed spins."]}, "run_times": {"relaxation_and_ground_state": ["The learned potential PET-MAD, first guess at the structure, which DFT may not use (8 atoms): 10 s on 4 vCPUs (Intel Xeon).", "r²SCAN single point, 9 runs: from 5 s (8 atoms, 7×7×7 k-mesh, light settings) to 16 s (16 atoms, 216 k-points, spin-polarised, light settings) on 4 vCPUs (AMD EPYC), summing to 63 s.", "r²SCAN single point (16 atoms, 256 k-points, spin-polarised, light settings): 10 s on 16 vCPUs (AMD EPYC).", "r²SCAN relaxation (8 atoms, 7×7×7 k-mesh, 5 steps): 9 s on 4 vCPUs (AMD EPYC).", "r²SCAN single point with band energies (8 atoms, 432 k-points, bands at 72 k-points): 9 s on 4 vCPUs (AMD EPYC).", "Together these used 8.7 vCPU-minutes."]}}